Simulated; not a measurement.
{"formula": "Cs3Ca2H7", "space_group": "I4/mmm", "property": "band gap", "method": {"name": "HSE06, without phonons or spin–orbit coupling, but for the values that name the coupling", "program": "dft", "known_error": "In our tests on crystals other than halides to which it gave 4 to 6 eV, HSE06 missed 14 measured band gaps by 0.4 eV on average, nearly always too narrow, and 28 edges of absorption by as much, either way."}, "notes": ["Coordinates of k are in the reciprocal axes of the conventional cell."], "structure": {"cell": {"a": 4.596, "c": 24.734}, "sites": [["Cs", "2a", 0, 0, 0], ["Cs", "4e", 0, 0, 0.186], ["Ca", "4e", 0, 0, 0.4066], ["H", "2b", 0, 0, 0.5], ["H", "4e", 0, 0, 0.314], ["H", "8g", 0, 0.5, 0.0937]], "relaxed_in": "r²SCAN", "starting_structure": "a calculated one, made by putting other elements into a structure from the Materials Project or the Crystallography Open Database and relaxing it with the learned potential PET-OMat"}, "values": {"band_gap_eV": 4.1, "gap_type": "direct", "valence_top_at": "zone-boundary point k = (0.5, 0, 0.5)", "conduction_bottom_at": "zone-boundary point k = (0.5, 0, 0.5)", "least_direct_gap_eV": 4.1, "band_gap_with_spin_orbit_eV": 4.09}, "ground_state": {"method": "r²SCAN", "program": "dft", "energy_above_hull_meV_per_atom": 2, "band_gap_eV": 3.47, "magnetic_order": "none"}, "notes_on_the_results": {"notes": ["The gap with spin–orbit coupling is HSE06's, less the 0.01 eV that the coupling takes from the gap in r²SCAN on this structure."]}, "run_times": {"this_property": ["HSE06 single point with band energies (12 atoms, 25 k-points, bands at 4 k-points): 11 s on 16 vCPUs (Intel Xeon).", "r²SCAN+SOC single point with band energies (12 atoms, 49 k-points, with a search for the band edges over many further k-points): 7 s on 16 vCPUs (AMD EPYC).", "Together these used 4.8 vCPU-minutes.", "Of these, the runs added for a study of the band edges with spin–orbit coupling (methods run: r²SCAN+SOC) used 1.9 vCPU-minutes.", "A calculation may also rest on runs that weren't added for it."]}}